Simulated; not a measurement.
{"material": "amorphous Si₀.₈Be₀.₂O₁.₈ on GaAs", "family": "amorphous insulators on silicon, germanium and other cubic channels", "design": {"channel": "GaAs", "host": "Si", "guest": "Be", "share": 0.2, "nitrogen": 0}, "what": "one periodic stack of amorphous Si₀.₈Be₀.₂O₁.₈ and GaAs(001), with two interfaces", "formula": "Be11Ga48As40O111Si44", "method": "A stack is periodic, with two abrupt interfaces on GaAs(001), and has no native oxide, interlayer, hydrogen or fixed charge. Both of the channel's faces end in Ga. The insulator has just enough extra anions to take the electrons of the faces' cut bonds. The insulator was melted and quenched between the faces by the learned potential PET-MAD, with every mass set to 25 u, under restraints that keep the channel whole, its back bonds free of anions, the anions apart and the film unpolarised. Then r²SCAN relaxed it for up to about eight steps at one k-point, with the channel's inner planes held, and lined up the two sides by the potentials at their atoms. The insulator's edges are medians over 6 cells of the glass alone, which PET-MAD quenched and r²SCAN relaxed. They are from PBE0 with 1/ε∞ of exact exchange, in one snapshot of PET-MAD's zero-point and 300 K vibrations. The channel's edges are HSE06's at r²SCAN's lattice, with the valence edge raised as spin–orbit coupling raises r²SCAN's. The code is our DFT code, but for the channel's lattice and spin–orbit shift and the glass's ε∞, which are VASP's.", "check_against_measurements": {"summary": "This method failed its check, against internal photoemission from one group on 12 channels and photoemission from seven groups on silicon. Between channels, a change in the insulator's conduction edge over the channel's valence edge was 0.68 eV off (root mean square), where 0.5 was allowed and predicting no change gives 0.70. A change of insulator was 0.69 eV off for electrons, against 0.64, and 0.87 for holes, against 0.92. Without silica, both were about twice as far off as predicting no change. Against internal photoemission, the conduction edges of insulators other than silica lay 0.5 eV too low on silicon, on average, and 0.5 eV too high on germanium. Barriers for holes were 0.7 eV too high on average, and Al₂O₃'s and HfO₂'s on silicon 0.9 to 2.3 eV too high. Nine of the alloy channels weren't compared, SiGe among them. The channel's gap, which the barrier for electrons subtracts, is unchecked, as are the density, the permittivity and the bonds.", "properties": {}}, "caveats": ["The potential feels no long-range field, and it sets where the ions near the interface end up, and so the interface's dipole. Melting eight pairs again in r²SCAN moved their mean barriers by up to 0.7 eV, and the standard errors leave that out.", "A stack has a gap if r²SCAN gives it over 0.3 eV at its one k-point. The others are averaged in, and the mean is unsound if they are the majority.", "By our own rule, a cell is partly crystallised if its cations' strongest Bragg peak is over half a perfect crystal's. Glassy ones have 0.15 to 0.4 of it, and some lie between.", "The hybrid's gaps of these glasses can miss those of real films by about 2 eV either way. Silica's is 9.9 eV against a measured 8.9 (Afanas'ev and Stesmans, 2000)."], "this_stack": {"electron_barrier_ev": 4.317, "hole_barrier_ev": 3.745, "r2scan_gap_at_one_k_point_ev": 1.695}, "mean_of_all_stacks": {"electron_barrier_ev": 4.207, "hole_barrier_ev": 3.854, "percent_with_a_gap": 90.0}, "partly_crystallised": false, "strongest_bragg_peak_of_the_cations": 0.151, "mean_atom_of_the_channel_faces": {"bonds_to_insulator_anions": 2.062, "bonds_to_insulator_cations": 0.125, "bonds_along_the_face": 0.0, "share_with_under_four_bonds": 0.0}, "largest_force_left_ev_angstrom": 0.071, "quench_ps": 13.8, "structure_from_learned_potential": {"lattice_angstrom": [[11.336, 0.0, 0.0], [0.0, 11.336, 0.0], [0.0, 0.0, 33.595]], "sites_fractional": [["Ga", 0.9902, 0.9984, 0.4153], ["Ga", 0.2201, 0.229, 0.4283], ["Ga", 0.0078, 0.5117, 0.4082], ["Ga", 0.2418, 0.7349, 0.411], ["Ga", 0.4622, 0.9718, 0.4176], ["Ga", 0.7635, 0.2539, 0.4211], ["Ga", 0.526, 0.5119, 0.4241], ["Ga", 0.7789, 0.8014, 0.4317], ["As", 0.1265, 0.3624, 0.3784], ["As", 0.3628, 0.1279, 0.3823], ["As", 0.1213, 0.8747, 0.3762], ["As", 0.3885, 0.6185, 0.3782], ["As", 0.6313, 0.377, 0.3811], ["As", 0.8779, 0.1327, 0.3761], ["As", 0.6253, 0.8748, 0.3836], ["As", 0.8614, 0.6408, 0.3819], ["Ga", 0.0015, 0.25, 0.3347], ["Ga", 0.2491, 0.0008, 0.3367], ["Ga", 0.9944, 0.7477, 0.3366], ["Ga", 0.2546, 0.4973, 0.3377], ["Ga", 0.5013, 0.2522, 0.3393], ["Ga", 0.7476, 0.0019, 0.3384], ["Ga", 0.5041, 0.7503, 0.3374], ["Ga", 0.749, 0.5042, 0.3382], ["As", 0.125, 0.125, 0.2953], ["As", 0.375, 0.375, 0.2953], ["As", 0.125, 0.625, 0.2953], ["As", 0.375, 0.875, 0.2953], ["As", 0.625, 0.125, 0.2953], ["As", 0.875, 0.375, 0.2953], ["As", 0.625, 0.625, 0.2953], ["As", 0.875, 0.875, 0.2953], ["Ga", 0.0, 0.0, 0.2531], ["Ga", 0.25, 0.25, 0.2531], ["Ga", 0.0, 0.5, 0.2531], ["Ga", 0.25, 0.75, 0.2531], ["Ga", 0.5, 0.0, 0.2531], ["Ga", 0.75, 0.25, 0.2531], ["Ga", 0.5, 0.5, 0.2531], ["Ga", 0.75, 0.75, 0.2531], ["As", 0.125, 0.375, 0.2109], ["As", 0.375, 0.125, 0.2109], ["As", 0.125, 0.875, 0.2109], ["As", 0.375, 0.625, 0.2109], ["As", 0.625, 0.375, 0.2109], ["As", 0.875, 0.125, 0.2109], ["As", 0.625, 0.875, 0.2109], ["As", 0.875, 0.625, 0.2109], ["Ga", 0.0, 0.25, 0.1687], ["Ga", 0.25, 0.0, 0.1687], ["Ga", 0.0, 0.75, 0.1687], ["Ga", 0.25, 0.5, 0.1687], ["Ga", 0.5, 0.25, 0.1687], ["Ga", 0.75, 0.0, 0.1687], ["Ga", 0.5, 0.75, 0.1687], ["Ga", 0.75, 0.5, 0.1687], ["As", 0.125, 0.125, 0.1265], ["As", 0.375, 0.375, 0.1265], ["As", 0.125, 0.625, 0.1265], ["As", 0.375, 0.875, 0.1265], ["As", 0.625, 0.125, 0.1265], ["As", 0.875, 0.375, 0.1265], ["As", 0.625, 0.625, 0.1265], ["As", 0.875, 0.875, 0.1265], ["Ga", 0.0032, 0.001, 0.0836], ["Ga", 0.2475, 0.2513, 0.0824], ["Ga", 0.0012, 0.5012, 0.082], ["Ga", 0.251, 0.7509, 0.0846], ["Ga", 0.4996, 0.0008, 0.0815], ["Ga", 0.7489, 0.2509, 0.0848], ["Ga", 0.4989, 0.5013, 0.0869], ["Ga", 0.7494, 0.7527, 0.0841], ["As", 0.1237, 0.3755, 0.036], ["As", 0.3697, 0.1277, 0.0385], ["As", 0.1387, 0.8816, 0.0419], ["As", 0.3834, 0.6298, 0.0438], ["As", 0.6218, 0.3806, 0.0456], ["As", 0.8798, 0.1336, 0.0437], ["As", 0.6333, 0.8778, 0.0389], ["As", 0.8819, 0.6377, 0.041], ["Ga", 0.0055, 0.2345, 0.9933], ["Ga", 0.2307, 0.0237, 0.9926], ["Ga", 0.9997, 0.7815, 0.9997], ["Ga", 0.2791, 0.4893, 0.0025], ["Ga", 0.4895, 0.2695, 0.002], ["Ga", 0.7886, 0.9873, 0.0006], ["Ga", 0.5234, 0.7342, 0.9987], ["Ga", 0.7301, 0.5264, 0.0074], ["O", 0.9972, 0.5645, 0.5697], ["O", 0.1108, 0.113, 0.8465], ["O", 0.0486, 0.8901, 0.8536], ["Si", 0.0245, 0.8127, 0.5194], ["O", 0.0004, 0.4925, 0.4641], ["Si", 0.5873, 0.1397, 0.4756], ["O", 0.8857, 0.0572, 0.8433], ["O", 0.0178, 0.7056, 0.4873], ["O", 0.6017, 0.1016, 0.8946], ["Be", 0.6342, 0.8338, 0.7384], ["Si", 0.7036, 0.9323, 0.6061], ["O", 0.4243, 0.9178, 0.6913], ["O", 0.4296, 0.776, 0.9531], ["Be", 0.2167, 0.9851, 0.7655], ["O", 0.6561, 0.1357, 0.4345], ["Si", 0.4415, 0.8771, 0.738], ["O", 0.521, 0.7606, 0.7364], ["O", 0.2781, 0.2981, 0.4731], ["O", 0.2678, 0.0674, 0.4912], ["O", 0.3494, 0.863, 0.438], ["O", 0.8254, 0.5071, 0.5177], ["O", 0.5678, 0.2206, 0.9593], ["O", 0.5414, 0.657, 0.6106], ["O", 0.542, 0.544, 0.6789], ["O", 0.9536, 0.4016, 0.6971], ["O", 0.7373, 0.4626, 0.7107], ["O", 0.0946, 0.917, 0.4961], ["O", 0.7451, 0.8629, 0.718], ["O", 0.6462, 0.5895, 0.4513], ["Si", 0.3972, 0.4434, 0.9337], ["Si", 0.2275, 0.6554, 0.8585], ["O", 0.1551, 0.6153, 0.6217], ["O", 0.8062, 0.3971, 0.8882], ["O", 0.6775, 0.937, 0.8453], ["O", 0.7704, 0.6139, 0.5874], ["Si", 0.2296, 0.1824, 0.7354], ["Si", 0.0966, 0.831, 0.8134], ["O", 0.4826, 0.7206, 0.4768], ["O", 0.2417, 0.1298, 0.7797], ["O", 0.2929, 0.7141, 0.8948], ["Si", 0.3225, 0.3985, 0.8471], ["O", 0.3914, 0.25, 0.6015], ["O", 0.0415, 0.9587, 0.661], ["Si", 0.4911, 0.5383, 0.6345], ["O", 0.9849, 0.7678, 0.6194], ["O", 0.7527, 0.4519, 0.96], ["Si", 0.0943, 0.4667, 0.5485], ["O", 0.8262, 0.9186, 0.6287], ["O", 0.294, 0.9653, 0.9463], ["Si", 0.7031, 0.1684, 0.554], ["O", 0.5606, 0.9555, 0.7569], ["O", 0.4638, 0.9189, 0.8877], ["O", 0.6029, 0.6347, 0.5344], ["O", 0.21, 0.7479, 0.8228], ["O", 0.5099, 0.2569, 0.479], ["Si", 0.4878, 0.2081, 0.709], ["O", 0.0884, 0.0969, 0.978], ["O", 0.0226, 0.1874, 0.6766], ["Si", 0.7851, 0.9934, 0.8187], ["Be", 0.9996, 0.0096, 0.9534], ["O", 0.7416, 0.0601, 0.956], ["Si", 0.571, 0.0777, 0.7829], ["Be", 0.7535, 0.2483, 0.7843], ["O", 0.4872, 0.0279, 0.4746], ["O", 0.3485, 0.5154, 0.6347], ["O", 0.3416, 0.3799, 0.8956], ["Si", 0.0655, 0.3211, 0.6895], ["O", 0.6309, 0.6298, 0.9797], ["O", 0.9237, 0.914, 0.979], ["O", 0.4218, 0.081, 0.5496], ["O", 0.1088, 0.7597, 0.5554], ["Si", 0.9507, 0.6648, 0.851], ["O", 0.5954, 0.2529, 0.5648], ["Si", 0.3838, 0.0128, 0.5106], ["Be", 0.193, 0.1847, 0.8219], ["O", 0.9617, 0.5181, 0.9325], ["Si", 0.5963, 0.4573, 0.7139], ["Si", 0.126, 0.0544, 0.4917], ["O", 0.5239, 0.4914, 0.9275], ["O", 0.7087, 0.0556, 0.5831], ["O", 0.4297, 0.4692, 0.4642], ["Si", 0.4841, 0.3317, 0.5767], ["O", 0.0842, 0.6217, 0.8751], ["O", 0.1649, 0.0609, 0.7173], ["Si", 0.5596, 0.0015, 0.8639], ["O", 0.8893, 0.9084, 0.4434], ["O", 0.541, 0.1146, 0.6769], ["O", 0.3452, 0.2055, 0.708], ["Si", 0.0148, 0.0286, 0.8648], ["O", 0.1852, 0.4252, 0.5818], ["Si", 0.064, 0.6825, 0.5934], ["Si", 0.8632, 0.4093, 0.9327], ["O", 0.4447, 0.3917, 0.8227], ["O", 0.0714, 0.7127, 0.9559], ["O", 0.9116, 0.5398, 0.7573], ["Si", 0.6122, 0.6722, 0.4884], ["Si", 0.9671, 0.909, 0.6245], ["O", 0.6835, 0.8226, 0.5707], ["Be", 0.7675, 0.8253, 0.5281], ["Si", 0.212, 0.4829, 0.6267], ["Be", 0.9407, 0.27, 0.5589], ["O", 0.0654, 0.1249, 0.5273], ["O", 0.2304, 0.3088, 0.8304], ["O", 0.6721, 0.1059, 0.5114], ["O", 0.9928, 0.7195, 0.8085], ["Be", 0.3401, 0.6817, 0.9341], ["O", 0.2774, 0.5348, 0.8419], ["O", 0.52, 0.1767, 0.7543], ["O", 0.2451, 0.7051, 0.4744], ["O", 0.6441, 0.5046, 0.834], ["O", 0.1357, 0.6066, 0.4262], ["O", 0.3074, 0.5545, 0.9504], ["O", 0.0011, 0.3693, 0.5288], ["Be", 0.6403, 0.5554, 0.937], ["O", 0.6481, 0.2988, 0.8035], ["O", 0.9311, 0.2969, 0.9505], ["O", 0.9154, 0.7251, 0.8936], ["O", 0.544, 0.3318, 0.6975], ["O", 0.3764, 0.3686, 0.9766], ["O", 0.8434, 0.3255, 0.4627], ["O", 0.9282, 0.0107, 0.7245], ["O", 0.1066, 0.9186, 0.778], ["O", 0.0939, 0.1068, 0.4471], ["Si", 0.0339, 0.0556, 0.6965], ["O", 0.7167, 0.0968, 0.7902], ["Be", 0.9463, 0.6644, 0.7608], ["O", 0.818, 0.2447, 0.5484], ["Si", 0.0071, 0.6467, 0.9206], ["O", 0.8946, 0.842, 0.534], ["Si", 0.869, 0.8845, 0.7397], ["O", 0.4145, 0.3745, 0.5365], ["O", 0.5229, 0.9892, 0.9584], ["Si", 0.6466, 0.674, 0.5788], ["O", 0.9935, 0.0279, 0.911], ["O", 0.7069, 0.6038, 0.9012], ["Si", 0.36, 0.7865, 0.48], ["O", 0.328, 0.9104, 0.7613], ["O", 0.5016, 0.0633, 0.8246], ["O", 0.5556, 0.4757, 0.7597], ["O", 0.8424, 0.3074, 0.7586], ["O", 0.712, 0.7807, 0.4865], ["O", 0.9503, 0.7708, 0.7346], ["O", 0.0157, 0.9838, 0.5863], ["Si", 0.0775, 0.1092, 0.5765], ["Si", 0.3547, 0.1159, 0.592], ["O", 0.3642, 0.8737, 0.5178], ["O", 0.1505, 0.3936, 0.6573], ["O", 0.5359, 0.4345, 0.6044], ["O", 0.3953, 0.023, 0.6242], ["Be", 0.8522, 0.5585, 0.5583], ["Si", 0.6116, 0.0965, 0.9428], ["Si", 0.1185, 0.6111, 0.4756], ["Si", 0.7458, 0.5162, 0.867], ["Si", 0.4036, 0.3513, 0.4887], ["Si", 0.8606, 0.4282, 0.7341], ["O", 0.0147, 0.2245, 0.5923], ["O", 0.147, 0.2967, 0.7287], ["O", 0.8358, 0.8985, 0.7878], ["O", 0.5952, 0.921, 0.6358], ["Si", 0.903, 0.42, 0.4917], ["O", 0.8591, 0.5654, 0.8406], ["Si", 0.4906, 0.9929, 0.6585], ["O", 0.2162, 0.1012, 0.5853], ["Si", 0.4223, 0.915, 0.9347], ["Si", 0.5732, 0.4169, 0.8046], ["O", 0.1645, 0.5309, 0.513]]}, "structure_after_r2scan": {"lattice_angstrom": [[11.336, 0.0, 0.0], [0.0, 11.336, 0.0], [0.0, 0.0, 33.595]], "sites_fractional": [["Ga", 0.9869, 0.9916, 0.4163], ["Ga", 0.2131, 0.2226, 0.428], ["Ga", 0.0045, 0.5062, 0.4087], ["Ga", 0.2379, 0.7292, 0.4109], ["Ga", 0.4608, 0.9672, 0.4181], ["Ga", 0.7591, 0.2508, 0.4219], ["Ga", 0.5175, 0.5021, 0.4249], ["Ga", 0.7779, 0.7942, 0.432], ["As", 0.1241, 0.3593, 0.3784], ["As", 0.3612, 0.1246, 0.3833], ["As", 0.1193, 0.8713, 0.3767], ["As", 0.3868, 0.6153, 0.3785], ["As", 0.6283, 0.3734, 0.381], ["As", 0.876, 0.1292, 0.3775], ["As", 0.624, 0.871, 0.3843], ["As", 0.8598, 0.6367, 0.3824], ["Ga", 0.9983, 0.2468, 0.3349], ["Ga", 0.2479, 0.9992, 0.337], ["Ga", 0.9927, 0.7454, 0.3367], ["Ga", 0.2523, 0.4958, 0.3377], ["Ga", 0.4991, 0.2486, 0.3394], ["Ga", 0.7453, 0.9997, 0.3388], ["Ga", 0.5025, 0.7487, 0.3377], ["Ga", 0.7463, 0.5013, 0.3382], ["As", 0.125, 0.125, 0.2953], ["As", 0.375, 0.375, 0.2953], ["As", 0.125, 0.625, 0.2953], ["As", 0.375, 0.875, 0.2953], ["As", 0.625, 0.125, 0.2953], ["As", 0.875, 0.375, 0.2953], ["As", 0.625, 0.625, 0.2953], ["As", 0.875, 0.875, 0.2953], ["Ga", 0.0, 0.0, 0.2531], ["Ga", 0.25, 0.25, 0.2531], ["Ga", 0.0, 0.5, 0.2531], ["Ga", 0.25, 0.75, 0.2531], ["Ga", 0.5, 0.0, 0.2531], ["Ga", 0.75, 0.25, 0.2531], ["Ga", 0.5, 0.5, 0.2531], ["Ga", 0.75, 0.75, 0.2531], ["As", 0.125, 0.375, 0.2109], ["As", 0.375, 0.125, 0.2109], ["As", 0.125, 0.875, 0.2109], ["As", 0.375, 0.625, 0.2109], ["As", 0.625, 0.375, 0.2109], ["As", 0.875, 0.125, 0.2109], ["As", 0.625, 0.875, 0.2109], ["As", 0.875, 0.625, 0.2109], ["Ga", 0.0, 0.25, 0.1687], ["Ga", 0.25, 0.0, 0.1687], ["Ga", 0.0, 0.75, 0.1687], ["Ga", 0.25, 0.5, 0.1687], ["Ga", 0.5, 0.25, 0.1687], ["Ga", 0.75, 0.0, 0.1687], ["Ga", 0.5, 0.75, 0.1687], ["Ga", 0.75, 0.5, 0.1687], ["As", 0.125, 0.125, 0.1265], ["As", 0.375, 0.375, 0.1265], ["As", 0.125, 0.625, 0.1265], ["As", 0.375, 0.875, 0.1265], ["As", 0.625, 0.125, 0.1265], ["As", 0.875, 0.375, 0.1265], ["As", 0.625, 0.625, 0.1265], ["As", 0.875, 0.875, 0.1265], ["Ga", 0.0039, 0.0005, 0.0839], ["Ga", 0.2478, 0.2511, 0.0826], ["Ga", 0.0011, 0.5009, 0.0824], ["Ga", 0.2516, 0.7503, 0.0846], ["Ga", 0.4999, 0.0002, 0.0817], ["Ga", 0.7492, 0.2506, 0.085], ["Ga", 0.4999, 0.5001, 0.0866], ["Ga", 0.7496, 0.7522, 0.0841], ["As", 0.1222, 0.3744, 0.0371], ["As", 0.3696, 0.1258, 0.0393], ["As", 0.139, 0.8816, 0.0422], ["As", 0.3842, 0.6298, 0.044], ["As", 0.6225, 0.3784, 0.0452], ["As", 0.8808, 0.1328, 0.0446], ["As", 0.6327, 0.8773, 0.0393], ["As", 0.8828, 0.6371, 0.0414], ["Ga", 0.0061, 0.2325, 0.9944], ["Ga", 0.2312, 0.0221, 0.9931], ["Ga", 0.9979, 0.7823, 0.0007], ["Ga", 0.2765, 0.4894, 0.0042], ["Ga", 0.4874, 0.2684, 0.0026], ["Ga", 0.7872, 0.9878, 0.0019], ["Ga", 0.5255, 0.7317, 0.9992], ["Ga", 0.7315, 0.5258, 0.008], ["O", 0.9875, 0.5657, 0.5699], ["O", 0.1162, 0.1067, 0.8469], ["O", 0.0517, 0.8859, 0.8554], ["Si", 0.0184, 0.8077, 0.5193], ["O", 0.9958, 0.4865, 0.4645], ["Si", 0.5804, 0.1387, 0.4752], ["O", 0.8896, 0.0529, 0.8432], ["O", 0.0154, 0.7007, 0.4872], ["O", 0.6065, 0.097, 0.8953], ["Be", 0.6384, 0.8249, 0.7391], ["Si", 0.6873, 0.9284, 0.604], ["O", 0.4251, 0.9088, 0.6944], ["O", 0.43, 0.7743, 0.9541], ["Be", 0.2278, 0.98, 0.7717], ["O", 0.6457, 0.1364, 0.4334], ["Si", 0.4469, 0.8696, 0.7409], ["O", 0.5248, 0.7519, 0.7398], ["O", 0.2616, 0.2881, 0.4744], ["O", 0.2689, 0.0544, 0.493], ["O", 0.3472, 0.8587, 0.438], ["O", 0.8184, 0.5077, 0.5172], ["O", 0.5554, 0.2188, 0.9581], ["O", 0.5315, 0.6506, 0.611], ["O", 0.5316, 0.5341, 0.6791], ["O", 0.9503, 0.4094, 0.7005], ["O", 0.7304, 0.4633, 0.7126], ["O", 0.0878, 0.9131, 0.4966], ["O", 0.7483, 0.8516, 0.718], ["O", 0.6415, 0.5659, 0.454], ["Si", 0.394, 0.4412, 0.936], ["Si", 0.2273, 0.6519, 0.8599], ["O", 0.1394, 0.6165, 0.6239], ["O", 0.8071, 0.3924, 0.8892], ["O", 0.6822, 0.9338, 0.846], ["O", 0.7591, 0.6099, 0.5868], ["Si", 0.2232, 0.1758, 0.7331], ["Si", 0.0979, 0.8275, 0.8147], ["O", 0.4816, 0.7091, 0.4726], ["O", 0.2377, 0.1245, 0.778], ["O", 0.2941, 0.7108, 0.8958], ["Si", 0.3223, 0.3942, 0.8493], ["O", 0.3803, 0.2375, 0.6006], ["O", 0.0247, 0.9666, 0.6577], ["Si", 0.4781, 0.5333, 0.6349], ["O", 0.9715, 0.7704, 0.6186], ["O", 0.7522, 0.4498, 0.9607], ["Si", 0.0849, 0.4668, 0.5494], ["O", 0.812, 0.923, 0.6256], ["O", 0.2977, 0.9642, 0.9475], ["Si", 0.6918, 0.1693, 0.5543], ["O", 0.5679, 0.9476, 0.7585], ["O", 0.4677, 0.9156, 0.8886], ["O", 0.5886, 0.6294, 0.5343], ["O", 0.21, 0.7425, 0.8237], ["O", 0.4933, 0.248, 0.4795], ["Si", 0.4842, 0.2001, 0.7089], ["O", 0.088, 0.0946, 0.9796], ["O", 0.0039, 0.1932, 0.6782], ["Si", 0.788, 0.9907, 0.8186], ["Be", 0.999, 0.0094, 0.9541], ["O", 0.7402, 0.072, 0.9598], ["Si", 0.5731, 0.0724, 0.7833], ["Be", 0.7496, 0.2464, 0.7849], ["O", 0.4899, 0.0192, 0.4763], ["O", 0.3349, 0.519, 0.6367], ["O", 0.3391, 0.3767, 0.8981], ["Si", 0.0566, 0.3227, 0.6912], ["O", 0.6367, 0.6317, 0.9803], ["O", 0.9219, 0.9149, 0.9802], ["O", 0.4219, 0.0618, 0.5522], ["O", 0.1025, 0.7582, 0.5561], ["Si", 0.9507, 0.6635, 0.8524], ["O", 0.5828, 0.2546, 0.5629], ["Si", 0.3859, 0.9996, 0.5117], ["Be", 0.1938, 0.1799, 0.821], ["O", 0.9601, 0.5186, 0.9344], ["Si", 0.5897, 0.4513, 0.7144], ["Si", 0.1269, 0.0483, 0.4915], ["O", 0.5217, 0.4887, 0.9323], ["O", 0.6808, 0.0512, 0.581], ["O", 0.4126, 0.4589, 0.4626], ["Si", 0.4675, 0.3251, 0.5757], ["O", 0.0835, 0.6229, 0.877], ["O", 0.158, 0.0625, 0.7121], ["Si", 0.5636, 0.9974, 0.8644], ["O", 0.8837, 0.9046, 0.4446], ["O", 0.536, 0.1058, 0.6769], ["O", 0.3418, 0.202, 0.7077], ["Si", 0.0177, 0.0253, 0.8653], ["O", 0.1737, 0.4277, 0.5835], ["Si", 0.0529, 0.6837, 0.594], ["Si", 0.8636, 0.4079, 0.9335], ["O", 0.4473, 0.3951, 0.8272], ["O", 0.0699, 0.7125, 0.9573], ["O", 0.9, 0.5442, 0.7604], ["Si", 0.6076, 0.659, 0.4878], ["Si", 0.9526, 0.9121, 0.6215], ["O", 0.6719, 0.8164, 0.5695], ["Be", 0.7602, 0.8146, 0.5274], ["Si", 0.1991, 0.4853, 0.6283], ["Be", 0.9341, 0.2694, 0.5624], ["O", 0.0648, 0.1245, 0.5254], ["O", 0.2363, 0.3005, 0.8315], ["O", 0.6746, 0.118, 0.5094], ["O", 0.9918, 0.719, 0.81], ["Be", 0.3412, 0.6796, 0.9352], ["O", 0.2711, 0.5282, 0.8444], ["O", 0.5137, 0.1643, 0.754], ["O", 0.2436, 0.698, 0.4749], ["O", 0.6518, 0.4978, 0.832], ["O", 0.1325, 0.601, 0.4266], ["O", 0.3056, 0.5541, 0.9521], ["O", 0.9903, 0.3687, 0.5308], ["Be", 0.641, 0.5509, 0.9377], ["O", 0.6388, 0.2905, 0.8027], ["O", 0.932, 0.2973, 0.9524], ["O", 0.9126, 0.7239, 0.8948], ["O", 0.5461, 0.3222, 0.6988], ["O", 0.3708, 0.3672, 0.9791], ["O", 0.8356, 0.3194, 0.4651], ["O", 0.9261, 0.0083, 0.7248], ["O", 0.1132, 0.9171, 0.78], ["O", 0.0961, 0.0985, 0.4467], ["Si", 0.0242, 0.0585, 0.6945], ["O", 0.7185, 0.0945, 0.7907], ["Be", 0.9448, 0.6655, 0.7622], ["O", 0.8097, 0.2415, 0.5566], ["Si", 0.0055, 0.6468, 0.9219], ["O", 0.887, 0.8309, 0.534], ["Si", 0.8709, 0.8804, 0.7395], ["O", 0.3962, 0.3687, 0.5362], ["O", 0.5269, 0.9856, 0.9593], ["Si", 0.6347, 0.6683, 0.5784], ["O", 0.9952, 0.0276, 0.9117], ["O", 0.7032, 0.5968, 0.9007], ["Si", 0.3606, 0.777, 0.4785], ["O", 0.3378, 0.9071, 0.7661], ["O", 0.5048, 0.0587, 0.8253], ["O", 0.5458, 0.469, 0.7601], ["O", 0.8386, 0.3109, 0.761], ["O", 0.7079, 0.767, 0.4862], ["O", 0.9575, 0.7704, 0.7358], ["O", 0.002, 0.9826, 0.5827], ["Si", 0.0733, 0.1042, 0.5742], ["Si", 0.3471, 0.1015, 0.5924], ["O", 0.3704, 0.8593, 0.5176], ["O", 0.1407, 0.394, 0.6588], ["O", 0.5146, 0.4276, 0.6046], ["O", 0.3801, 0.0152, 0.6278], ["Be", 0.8438, 0.5578, 0.5579], ["Si", 0.6104, 0.0968, 0.9434], ["Si", 0.1164, 0.6064, 0.4758], ["Si", 0.7476, 0.5102, 0.8669], ["Si", 0.3875, 0.3432, 0.4884], ["Si", 0.8539, 0.432, 0.7363], ["O", 0.0185, 0.2204, 0.5921], ["O", 0.1416, 0.2925, 0.7292], ["O", 0.8366, 0.8955, 0.7876], ["O", 0.5828, 0.9117, 0.6351], ["Si", 0.8961, 0.418, 0.4921], ["O", 0.8637, 0.5605, 0.8426], ["Si", 0.4823, 0.984, 0.6596], ["O", 0.2103, 0.0822, 0.5836], ["Si", 0.4253, 0.9128, 0.9354], ["Si", 0.5707, 0.4127, 0.8048], ["O", 0.1583, 0.5267, 0.5138]]}, "definitions": "The barrier for holes is the channel's valence edge less the insulator's, and that for electrons is the insulator's conduction edge less the channel's. By our own rule, the glass's valence edge passes over one filled level for every 20 anions, which in oxides usually puts it 0.2 to 0.7 eV under the highest, and with nitrogen can put it further. Its conduction edge passes over up to as many empty levels that are spread over fewer than ten atoms.", "run_times": ["r²SCAN and HSE06 on the channel's crystal in our DFT code (8 atoms): 46 s on 16 vCPUs (Intel Xeon).", "melt, quench and vibrations of the glass with PET-MAD, 6 runs (126 atoms): 2,245 to 2,468 s each on 4 vCPUs (AMD EPYC).", "r²SCAN relaxation of the glass in our DFT code, 6 runs (126 atoms): 110 to 371 s each on 16 vCPUs (AMD EPYC).", "levels of the glass in our DFT code, once with HSE06 and twice with dielectric-dependent PBE0, 6 runs (126 atoms): 200 to 376 s each on 16 vCPUs (AMD EPYC, Intel Xeon).", "melt and quench of the insulator on the channel with PET-MAD, 10 runs (254 atoms): 1,290 to 2,238 s each on 16 vCPUs (AMD EPYC).", "r²SCAN relaxation of the stack in our DFT code, 10 runs (254 atoms): 212 to 750 s each on 16 vCPUs (AMD EPYC, Intel Xeon)."]}